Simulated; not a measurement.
{"formula": "CaYRh", "space_group": "I4mm", "property": "one free layer's structure and bands, and the energy to peel it off the crystal", "method": {"name": "r²SCAN+rVV10", "program": "dft", "known_error": "Layers with moments or a Hubbard U are all but untested against measurement, and in our tests of r²SCAN+rVV10 on others its exfoliation energies lay within the wide scatter of measurements for three crystals and 35% under the one measurement for a fourth, and of gapless layers only graphene has been compared, whose work function it put 0.3 eV too low."}, "notes": ["The layer is polar, so its work functions are for its lower face and then its upper one, by the heights in its structure.", "The layer's values leave out spin–orbit coupling.", "r²SCAN can give a metal moments that the real one lacks, so the layer's may be false, and so may the bands that it has with them.", "The layer was relaxed with about 14 Å of vacuum between its images, keeping its symmetry, and wasn't tested for distortions or unstable vibrations. Its cell is converged to about 0.3% by its stress, with any steps made between relaxations in fixed cells.", "The space group and the ground state are the bulk crystal's, as are the sizes of the errors in the later notes, though their warnings about the method hold for the layer too."], "caution": "Some of these results are doubtful; see the notes after them.", "structure": {"free_layer": {"layer_group_in_its_standard_setting": "p4mm", "cell": {"a": 3.425, "b": 3.425, "gamma": 90.0}, "columns": ["element", "x", "y", "height_Å"], "atoms": [["Ca", 0.0, 0.0, -1.643], ["Y", 0.0, 0.0, 1.643], ["Rh", 0.5, 0.5, 0.167]], "relaxed_in": "r²SCAN+rVV10"}, "bulk_crystal": {"cell": {"a": 3.416, "c": 13.204}, "sites": [["Ca", "2a", 0, 0, 0], ["Y", "2a", 0, 0, 0.2543], ["Rh", "2a", 0, 0, 0.6406]], "relaxed_in": "r²SCAN+rVV10", "starting_structure": "a calculated one from the Alexandria database"}}, "values": {"exfoliation_energy_meV_per_Å2": 90.4, "exfoliation_energy_meV_per_atom": 352, "layer_band_gap_eV": 0.0, "layer_states_at_fermi_level_per_eV_per_atom": 0.69, "layer_work_function_eV": [3.04, 3.44], "layer_step_in_vacuum_level_eV": 0.4, "layer_magnetic_order": "ferromagnetic", "layer_net_moment_μB_per_formula_unit": 0.56, "layer_thickness_between_outermost_nuclei_Å": 3.29, "layer_strain_when_freed_percent": 0.3, "layer_spacing_in_the_crystal_Å": 6.6, "shortest_contact_between_layers_Å": 4.04}, "ground_state": {"method": "r²SCAN+rVV10", "program": "dft", "energy_above_hull_meV_per_atom": 124, "magnetic_order": "ferromagnetic", "kind_of_order_is_decided_in_this_method": false}, "notes_on_the_results": {"notes": ["Those differ slightly, which adds to the error of any difference between the runs, and can by itself fail a check.", "The crystal's own moments died in the free layer, whose moments come from a start with parallel spins.", "The shortest contact between the crystal's layers is Ca–Y, which may be partly a chemical bond, unlike those in the van der Waals crystals of our tests.", "The remaining notes are on the crystal's structure and ground state.", "The magnetic order is undecided, since the lowest states are too close to rank with confidence. DFT often gives a metal weak moments that the real one lacks, so this one's may not be real."]}, "run_times": {"this_property": ["r²SCAN+rVV10 single point (3 atoms, 2,560 k-points, spin-polarised): 2.0 min on 4 vCPUs (AMD EPYC).", "r²SCAN+rVV10 single point (3 atoms, 2,560 k-points, spin-polarised): 84 s on 16 vCPUs (AMD EPYC).", "r²SCAN+rVV10 single point, 4 runs (3 atoms, 256 k-points, spin-polarised, cell with vacuum): 62 s to 1.8 min each on 4 vCPUs (AMD EPYC), summing to 6.3 min.", "r²SCAN+rVV10 single point (3 atoms, 256 k-points, spin-polarised, cell with vacuum): 53 s on 16 vCPUs (AMD EPYC).", "r²SCAN+rVV10 relaxation in a fixed cell, 5 runs (3 atoms, 256 k-points, spin-polarised, cell with vacuum): from 74 s to 2.2 min (both of those: 4 steps) on 16 vCPUs (AMD EPYC), summing to 9.1 min.", "r²SCAN+rVV10 relaxation in a fixed cell, 2 runs (3 atoms, 256 k-points, cell with vacuum, 3 steps): 39 to 41 s each on 4 vCPUs (AMD EPYC).", "r²SCAN+rVV10 single point with band energies, 3 runs (3 atoms, 256 k-points, bands at 126 k-points, spin-polarised, cell with vacuum): 48 to 79 s each on 16 vCPUs (AMD EPYC), summing to 3.2 min.", "Together these used 4.5 vCPU-hours."]}}